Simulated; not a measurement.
{"formula": "CuBr", "space_group": "F-43m", "property": "the elastic constants, and the bulk, shear and Young's moduli", "method": {"name": "small strains, starting from the crystal as relaxed in PBEsol", "program": "our DFT code", "run_in": "PBEsol", "as_run": ["Our DFT code strained the relaxed crystal, in PBEsol."], "in_general": "The cell is strained slightly along each independent direction, its atoms are relaxed, and the elastic constants are read from the stresses, in the ground state's own method and magnetic order. The moduli are Hill's means for a dense polycrystal at 0 K. They say how a perfect crystal gives at first, and nothing of when it yields or breaks. Our DFT code, VASP or ABINIT gives the forces and stresses, and our own scripts fit the constants to them. Outside our DFT code they also relax the atoms, and they correct VASP's stress for its cutoff."}, "notes": ["Our DFT code strained the relaxed crystal, in PBEsol."], "values": {"bulk_modulus_in_GPa": 55, "shear_modulus_in_GPa": 13, "Young's_modulus_in_GPa": 36}, "structure": {"cell": {"a": 5.585}, "sites": [["Cu", "4a", 0, 0, 0], ["Br", "4c", 0.25, 0.25, 0.25]], "relaxed_in": "PBEsol", "starting_structure": "a measured one from the Crystallography Open Database"}, "notes_on_the_results": {"notes": ["Elastic constants in GPa (atoms relaxed under strains of about 1%): C₁₁ = 64.2, C₁₂ = 50.1, C₄₄ = 19.0.", "A polycrystal, by Hill's mean: bulk modulus 54.8 GPa, shear modulus 12.8 GPa, Young's modulus 35.5 GPa, Poisson's ratio 0.39."]}, "run_times": {"this_calculation": ["Our DFT code, PBEsol relaxation in a fixed cell for the elastic constants, 2 runs (2 atoms, 21×21×21 k-mesh, 3 steps): 11 to 13 s each on 16 vCPUs (Intel Xeon)."]}}